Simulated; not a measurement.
{"series": "Ions by the loss of OH from Si(OH)(OtBu)ₙ, in the gas", "what_changes": "the number of OtBu ligands, n", "about": "These values are gathered from the members' own records, and the series may have further members that aren't given here. A pair of members is compared in the methods that have both. The methods disagree on it if two put it in opposite orders, each by more than any stated margin, and it's otherwise too close to tell if one is within that margin. Signs are counted likewise. A percentage is null where the mean size is within the margin. Agreement between methods doesn't show that they're right.", "quantities": [{"quantity": "the threshold at 0 K of dissociative attachment, with the electron on what is lost, in eV", "methods_and_checks": ["A threshold is the least energy that an electron has to bring for the parts at rest, with no barrier or resonance calculated, and a negative one means that the step gives out energy. Single points in PySCF, in a triple-zeta basis with diffuse functions (quadruple zeta for CCSD(T)), on ωB97X-D3(BJ) structures, with a shared spin–orbit shift and, unless the value is vertical, zero-point energy. A member may never have been made. Each ion has the lowest form that any start reached. Other isomers weren't searched for, and may lie lower. Thresholds of attachment aren't checked against measurements."], "members": [{"member": "e⁻ + Si(OH) → Si + OH⁻", "ωB97M-V": 3.39, "PBE0-D3(BJ)": 3.37, "r²SCAN-D4": 3.36, "B2GP-PLYP-D3(BJ)": 3.28, "CCSD(T)": 3.24}, {"member": "e⁻ + Si(OH)(OtBu) → Si(OtBu) + OH⁻", "ωB97M-V": 3.66, "PBE0-D3(BJ)": 3.53, "r²SCAN-D4": 3.53, "B2GP-PLYP-D3(BJ)": 3.53, "CCSD(T)": 3.55}, {"member": "e⁻ + Si(OH)(OtBu)2 → Si(OtBu)2 + OH⁻", "ωB97M-V": 1.57, "PBE0-D3(BJ)": 1.9, "r²SCAN-D4": 2.02, "B2GP-PLYP-D3(BJ)": 1.71}, {"member": "e⁻ + Si(OH)(OtBu)3 → Si(OtBu)3 + OH⁻", "ωB97M-V": 4.29, "PBE0-D3(BJ)": 4.07, "r²SCAN-D4": 4.02, "B2GP-PLYP-D3(BJ)": 4.11}], "agreement": {"margin": 0.05, "all methods": {"on_each_member's_sign": {"agree": 4, "disagree": 0}, "on_each_pair's_order": {"agree": 6, "disagree": 0}}, "PBE0-D3(BJ) against ωB97M-V": {"on_each_member's_sign": {"agree": 4, "disagree": 0}, "on_each_pair's_order": {"agree": 6, "disagree": 0}, "mean_difference": -0.01, "mean_absolute_difference_as_percent_of_the_mean_size": 5.4, "mean_absolute_difference_in_changes_between_members_as_percent_of_their_mean_size": 20.9}, "r²SCAN-D4 against ωB97M-V": {"on_each_member's_sign": {"agree": 4, "disagree": 0}, "on_each_pair's_order": {"agree": 6, "disagree": 0}, "mean_difference": 0.005, "mean_absolute_difference_as_percent_of_the_mean_size": 6.8, "mean_absolute_difference_in_changes_between_members_as_percent_of_their_mean_size": 26.8}, "B2GP-PLYP-D3(BJ) against ωB97M-V": {"on_each_member's_sign": {"agree": 4, "disagree": 0}, "on_each_pair's_order": {"agree": 6, "disagree": 0}, "mean_difference": -0.07, "mean_absolute_difference_as_percent_of_the_mean_size": 4.3, "mean_absolute_difference_in_changes_between_members_as_percent_of_their_mean_size": 11.6}, "CCSD(T) against ωB97M-V": {"on_each_member's_sign": {"agree": 2, "disagree": 0}, "on_each_pair's_order": {"agree": 1, "disagree": 0}, "mean_difference": -0.13, "mean_absolute_difference_as_percent_of_the_mean_size": 3.7, "mean_absolute_difference_in_changes_between_members_as_percent_of_their_mean_size": 14.8}}}, {"quantity": "the threshold at 0 K of dissociative ionisation, in eV", "methods_and_checks": ["A threshold is the least energy that an electron has to bring for the parts at rest, with no barrier or resonance calculated, and a negative one means that the step gives out energy. Single points in PySCF, in a triple-zeta basis with diffuse functions (quadruple zeta for CCSD(T)), on ωB97X-D3(BJ) structures, with a shared spin–orbit shift and, unless the value is vertical, zero-point energy. A member may never have been made. Each ion has the lowest form that any start reached. Other isomers weren't searched for, and may lie lower. The check that follows covers only the members that are marked as within it. On 16 measured thresholds of dissociative ionisation (of halomethanes, three hydrides and three carbonyls), ωB97M-V is off by a mean of 0.25 eV (2.1%), which passes the limit of 3% that was set beforehand, as do its trends."], "members": [{"member": "e⁻ + Si(OH) → Si⁺ + OH + 2 e⁻", "ωB97M-V": 12.99, "PBE0-D3(BJ)": 13.15, "r²SCAN-D4": 13.27, "B2GP-PLYP-D3(BJ)": 13.02, "CCSD(T)": 13.14}, {"member": "e⁻ + Si(OH)(OtBu) → Si(OtBu)⁺ + OH + 2 e⁻", "ωB97M-V": 11.05, "PBE0-D3(BJ)": 11.09, "r²SCAN-D4": 11.13, "B2GP-PLYP-D3(BJ)": 11.05, "CCSD(T)": 11.19}, {"member": "e⁻ + Si(OH)(OtBu)2 → Si(OtBu)2⁺ + OH + 2 e⁻", "ωB97M-V": 11.23, "PBE0-D3(BJ)": 11.19, "r²SCAN-D4": 11.19, "B2GP-PLYP-D3(BJ)": 11.22}, {"member": "e⁻ + Si(OH)(OtBu)3 → Si(OtBu)3⁺ + OH + 2 e⁻", "ωB97M-V": 11.22, "PBE0-D3(BJ)": 11.07, "r²SCAN-D4": 11.08, "B2GP-PLYP-D3(BJ)": 11.1}], "agreement": {"margin": 0.05, "all methods": {"on_each_member's_sign": {"agree": 4, "disagree": 0}, "on_each_pair's_order": {"agree": 4, "disagree": 0, "too_close_to_tell": 2}}, "PBE0-D3(BJ) against ωB97M-V": {"on_each_member's_sign": {"agree": 4, "disagree": 0}, "on_each_pair's_order": {"agree": 4, "disagree": 0, "too_close_to_tell": 2}, "mean_difference": 0.0025, "mean_absolute_difference_as_percent_of_the_mean_size": 0.8, "mean_absolute_difference_in_changes_between_members_as_percent_of_their_mean_size": 17.3}, "r²SCAN-D4 against ωB97M-V": {"on_each_member's_sign": {"agree": 4, "disagree": 0}, "on_each_pair's_order": {"agree": 4, "disagree": 0, "too_close_to_tell": 2}, "mean_difference": 0.045, "mean_absolute_difference_as_percent_of_the_mean_size": 1.2, "mean_absolute_difference_in_changes_between_members_as_percent_of_their_mean_size": 23.7}, "B2GP-PLYP-D3(BJ) against ωB97M-V": {"on_each_member's_sign": {"agree": 4, "disagree": 0}, "on_each_pair's_order": {"agree": 4, "disagree": 0, "too_close_to_tell": 2}, "mean_difference": -0.025, "mean_absolute_difference_as_percent_of_the_mean_size": 0.3, "mean_absolute_difference_in_changes_between_members_as_percent_of_their_mean_size": 7.9}, "CCSD(T) against ωB97M-V": {"on_each_member's_sign": {"agree": 2, "disagree": 0}, "on_each_pair's_order": {"agree": 1, "disagree": 0}, "mean_difference": 0.145, "mean_absolute_difference_as_percent_of_the_mean_size": 1.2, "mean_absolute_difference_in_changes_between_members_as_percent_of_their_mean_size": 0.5}}}, {"quantity": "the threshold at 0 K of dissociative attachment, with the electron on what remains, in eV", "methods_and_checks": ["A threshold is the least energy that an electron has to bring for the parts at rest, with no barrier or resonance calculated, and a negative one means that the step gives out energy. Single points in PySCF, in a triple-zeta basis with diffuse functions (quadruple zeta for CCSD(T)), on ωB97X-D3(BJ) structures, with a shared spin–orbit shift and, unless the value is vertical, zero-point energy. A member may never have been made. Each ion has the lowest form that any start reached. Other isomers weren't searched for, and may lie lower. Thresholds of attachment aren't checked against measurements."], "members": [{"member": "e⁻ + Si(OH) → Si⁻ + OH", "ωB97M-V": 3.82, "PBE0-D3(BJ)": 3.51, "r²SCAN-D4": 3.45, "B2GP-PLYP-D3(BJ)": 3.77, "CCSD(T)": 3.62}, {"member": "e⁻ + Si(OH)(OtBu) → Si(OtBu)⁻ + OH", "ωB97M-V": 5.06, "PBE0-D3(BJ)": 4.6, "r²SCAN-D4": 4.56, "B2GP-PLYP-D3(BJ)": 4.93, "CCSD(T)": 4.91}, {"member": "e⁻ + Si(OH)(OtBu)3 → Si(OtBu)3⁻ + OH", "ωB97M-V": 4.57, "PBE0-D3(BJ)": 4.5, "r²SCAN-D4": 4.56, "B2GP-PLYP-D3(BJ)": 4.68}], "agreement": {"margin": 0.05, "all methods": {"on_each_member's_sign": {"agree": 3, "disagree": 0}, "on_each_pair's_order": {"agree": 2, "disagree": 0, "too_close_to_tell": 1}}, "PBE0-D3(BJ) against ωB97M-V": {"on_each_member's_sign": {"agree": 3, "disagree": 0}, "on_each_pair's_order": {"agree": 3, "disagree": 0}, "mean_difference": -0.28, "mean_absolute_difference_as_percent_of_the_mean_size": 6.2, "mean_absolute_difference_in_changes_between_members_as_percent_of_their_mean_size": 31.5}, "r²SCAN-D4 against ωB97M-V": {"on_each_member's_sign": {"agree": 3, "disagree": 0}, "on_each_pair's_order": {"agree": 2, "disagree": 0, "too_close_to_tell": 1}, "mean_difference": -0.293, "mean_absolute_difference_as_percent_of_the_mean_size": 6.5, "mean_absolute_difference_in_changes_between_members_as_percent_of_their_mean_size": 39.5}, "B2GP-PLYP-D3(BJ) against ωB97M-V": {"on_each_member's_sign": {"agree": 3, "disagree": 0}, "on_each_pair's_order": {"agree": 3, "disagree": 0}, "mean_difference": -0.0233, "mean_absolute_difference_as_percent_of_the_mean_size": 2.2, "mean_absolute_difference_in_changes_between_members_as_percent_of_their_mean_size": 19.4}, "CCSD(T) against ωB97M-V": {"on_each_member's_sign": {"agree": 2, "disagree": 0}, "on_each_pair's_order": {"agree": 1, "disagree": 0}, "mean_difference": -0.175, "mean_absolute_difference_as_percent_of_the_mean_size": 3.9, "mean_absolute_difference_in_changes_between_members_as_percent_of_their_mean_size": 4.0}}}]}